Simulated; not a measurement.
{"formula": "VSe4Br", "space_group": "C2/c", "property": "band gap", "method": {"name": "HSE06, without phonons or spin–orbit coupling, but for the values that name the coupling", "program": "dft", "known_error": "We have no test on such crystals, and in our tests on other compounds of early transition metals HSE06 was usually wider than the measured gap, mostly an edge of absorption, by 0.4 to 1.0 eV."}, "notes": ["Coordinates of k are in the reciprocal axes of the conventional cell."], "values": {"band_gap_eV": 0.5, "gap_type": "direct", "valence_top_at": "zone-boundary point k = (0, 1, 0)", "conduction_bottom_at": "zone-boundary point k = (0, 1, 0)", "least_direct_gap_eV": 0.5, "band_gap_with_spin_orbit_eV": 0.49}, "structure": {"cell": {"a": 8.211, "b": 12.36, "c": 6.084, "beta": 111.55}, "sites": [["V", "4e", 0, 0.0013, 0.25], ["Se", "8f", 0.0511, 0.1604, 0.5278], ["Se", "8f", 0.2327, 0.0788, 0.1143], ["Br", "4e", 0, 0.4114, 0.25]], "relaxed_in": "r²SCAN+rVV10", "starting_structure": "a calculated one from the Alexandria database"}, "ground_state": {"method": "r²SCAN+rVV10", "program": "dft", "energy_above_hull_meV_per_atom": 70, "band_gap_eV": 0.34, "magnetic_order": "none"}, "notes_on_the_results": {"notes": ["The gap with spin–orbit coupling is HSE06's, less the 0.01 eV that the coupling takes from the gap in r²SCAN on this structure."]}, "run_times": {"this_property": ["HSE06 single point with band energies (12 atoms, 75 k-points, bands at 5 k-points): 1.8 min on 16 vCPUs (Intel Xeon).", "HSE06 single point (12 atoms, 75 k-points): 54 s on 16 vCPUs (Intel Xeon).", "r²SCAN single point, 2 runs (12 atoms): 21 s (36 k-points) and 51 s (150 k-points) on 4 vCPUs (Intel Xeon).", "r²SCAN single point with band energies (12 atoms, 80 k-points, bands at 174 k-points): 26 s on 16 vCPUs (Intel Xeon).", "r²SCAN single point with band energies, 2 runs (12 atoms, 80 k-points): 36 s (bands at 35 k-points) and 37 s (bands at 10 k-points) on 4 vCPUs (Intel Xeon).", "r²SCAN+SOC single point with band energies (12 atoms, 60 k-points, with a search for the band edges over many further k-points): 37 s on 16 vCPUs (Intel Xeon).", "Together these used 70 vCPU-minutes.", "Of these, the runs added for a study of the band edges with spin–orbit coupling (methods run: r²SCAN, r²SCAN+SOC) used 26 vCPU-minutes.", "A calculation may also rest on runs that weren't added for it."]}}